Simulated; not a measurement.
{"formula": "Sr4BiNTe", "space_group": "I4mm", "property": "infrared spectrum", "method": {"name": "r²SCAN+rVV10, from the harmonic vibrations at Γ and the Born charges, with the response to a field in r²SCAN", "program": "dft", "known_error": "In our tests of r²SCAN on 200 measured infrared and Raman lines of 41 crystals, half of the frequencies were within 1.6% and nine in ten within 7%, soft ones worst, but no intensity was compared with a measurement."}, "notes": ["By symmetry, the optical modes are B1, seen in Raman spectra alone; and 5A1 + 6E, seen in both Raman and infrared spectra.", "Only a few kinds of bond are examined in naming a mode's motion, so it may also stretch others.", "The lines are at their harmonic, transverse frequencies. Stability away from Γ wasn't calculated. Intensities are areas, averaged over directions and for a mole of the formula as it's written. A relative one has the largest as 100, and is null where symmetry forbids the line. Brackets give the direction of the field that is absorbed. Only the main shares of the kinetic energy are given.", "The values leave out spin–orbit coupling.", "The remaining notes are on the crystal's structure and ground state.", "Without spin–orbit coupling, the gap in r²SCAN+rVV10 of a compound of Pb, Bi or Po can be far wider than the real one, as it is in PbTe and Bi₂Te₃.", "With spin–orbit coupling a gap in r²SCAN+rVV10 is usually too narrow, so it needn't be nearer the real one than the gap without."], "values": {"infrared_active_lines": 11, "strongest_line_cm-1": 313, "its_intensity_km_per_mol": 2551, "total_intensity_km_per_mol": 4311, "highest_polar_longitudinal_frequency_cm-1": 375, "lines": [{"frequency_cm-1": 60, "symmetry": "E (⊥ c)", "relative_intensity": 0, "raman_active": true, "kinetic_energy": "Bi 45%, Te 33%, Sr 22%"}, {"frequency_cm-1": 78, "symmetry": "E (⊥ c)", "relative_intensity": 11, "raman_active": true, "kinetic_energy": "Sr 60%, Te 36%"}, {"frequency_cm-1": 88, "symmetry": "A1 (∥ c)", "relative_intensity": 3, "raman_active": true, "kinetic_energy": "Bi 43%, Sr 42%"}, {"frequency_cm-1": 89, "symmetry": "E (⊥ c)", "relative_intensity": 2, "raman_active": true, "kinetic_energy": "Sr 88%"}, {"frequency_cm-1": 92, "symmetry": "E (⊥ c)", "relative_intensity": 5, "raman_active": true, "kinetic_energy": "Sr 78%, Bi 22%"}, {"frequency_cm-1": 98, "symmetry": "B1", "relative_intensity": null, "raman_active": true, "kinetic_energy": "Sr 100%"}, {"frequency_cm-1": 102, "symmetry": "A1 (∥ c)", "relative_intensity": 3, "raman_active": true, "kinetic_energy": "Sr 49%, Te 36%"}, {"frequency_cm-1": 109, "symmetry": "A1 (∥ c)", "relative_intensity": 4, "raman_active": true, "kinetic_energy": "Sr 51%, Te 31%, Bi 15%"}, {"frequency_cm-1": 160, "symmetry": "A1 (∥ c)", "relative_intensity": 1, "raman_active": true, "kinetic_energy": "Sr 100%"}, {"frequency_cm-1": 161, "symmetry": "E (⊥ c)", "relative_intensity": 3, "raman_active": true, "kinetic_energy": "Sr 97%"}, {"frequency_cm-1": 313, "symmetry": "E (⊥ c)", "relative_intensity": 100, "raman_active": true, "kinetic_energy": "N 94%", "motion": "stretches Sr–N"}, {"frequency_cm-1": 317, "symmetry": "A1 (∥ c)", "relative_intensity": 36, "raman_active": true, "kinetic_energy": "N 91%", "motion": "stretches Sr–N"}]}, "structure": {"cell": {"a": 5.073, "c": 17.073}, "sites": [["Sr", "2a", 0, 0, 0], ["Sr", "2a", 0, 0, 0.3198], ["Sr", "4b", 0, 0.5, 0.1603], ["Bi", "2a", 0, 0, 0.8003], ["N", "2a", 0, 0, 0.1457], ["Te", "2a", 0, 0, 0.5173]], "relaxed_in": "r²SCAN+rVV10", "starting_structure": "a calculated one, made by putting other elements into a structure from the Materials Project or the Crystallography Open Database and relaxing it with the learned potential PET-OMat"}, "ground_state": {"method": "r²SCAN+rVV10", "program": "dft", "energy_above_hull_meV_per_atom": 31, "magnetic_order": "none"}, "notes_on_the_results": {"notes": ["The Born charges, as means over directions and each element's atoms, are 2.34 for Sr, −2.83 for Bi, −3.97 for N and −2.54 for Te. A line's dipole needn't follow from the mean Born charges, since their principal values run from 1.78 to 2.99 for Sr."]}, "run_times": {"this_property": ["r²SCAN+rVV10 finite-difference Γ-point phonons with their ground state (7 atoms, 100 k-points): 30 s on 16 vCPUs (Intel Xeon 6975P-C).", "r²SCAN DFPT permittivity and Born charges with their ground state (7 atoms, 100 k-points, further k-points of its own for the field's response): 25 s on 16 vCPUs (AMD EPYC).", "Together these used 15 vCPU-minutes."]}}